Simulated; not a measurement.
{"formula": "HfPd4Au4", "space_group": "I4/mmm", "property": "relaxed structure and formation energy", "method": {"name": "r²SCAN", "program": "dft", "known_error": "On alloys and other crystals with few anions or none in our tests, it missed measured formation enthalpies by 0.05 eV per atom and volumes by 1.5% on average. Its competing phases and elements may have used any of our builds. Put on one zero, their energies agreed within 0.13 meV per atom in nine of ten, but about one magnetic run in fifty ended in another state."}, "notes": ["A learned potential took the relaxation's first steps, and DFT finished it. No distortion of lower symmetry was looked for, except any that an order of spins or orbitals brings, so the crystal may be unstable against one.", "The values with spin–orbit coupling rest on a further run, with no atom moved. All the others leave it out.", "The hull is built from a list of measured and predicted phases of these elements, in the same method. Most of those were relaxed by a learned potential and then loosely by DFT, which in a few left the potential's cell as it was.", "In our tests the cohesive energies of 22 transition metals missed by 0.4 eV per atom on average, and a compound carries its elements' errors in proportion.", "The states at the Fermi level are averaged over about 0.1 eV.", "The formation energy is relative to hcp Hf, fcc Pd (ferromagnetic in r²SCAN, unlike the real metal; the moments lower that metal by about 10 meV per Pd atom) and fcc Au.", "Our list of phases has no other structure of this formula, so none was compared."], "structure": {"cell": {"a": 8.716, "c": 3.904}, "sites": [["Hf", "2a", 0, 0, 0], ["Pd", "8h", 0.3389, 0.3389, 0], ["Au", "8i", 0.3293, 0, 0]], "relaxed_in": "r²SCAN", "before_relaxation": {"source": "a calculated one, made by putting other elements into a structure from the Materials Project or the Crystallography Open Database and relaxing it with the learned potential PET-OMat", "space_group": "I4/mmm", "cell": {"a": 8.779, "c": 3.93}, "sites": [["Hf", "2a", 0, 0, 0], ["Pd", "8h", 0.3387, 0.3387, 0], ["Au", "8i", 0.3292, 0, 0]]}}, "values": {"formation_energy_eV_per_atom": -0.46, "energy_above_hull_meV_per_atom": 0, "cohesive_energy_eV_per_atom": 4.51, "band_gap_eV": 0.0, "states_at_fermi_level_per_eV_per_atom": 0.2, "unenhanced_sommerfeld_coefficient_mJ_per_K2_per_mol_of_atoms": 0.48, "density_g_per_cm3": 15.59, "volume_Å3_per_atom": 16.48, "magnetic_order": "none", "formation_energy_with_spin_orbit_eV_per_atom": -0.468, "band_gap_with_spin_orbit_eV": 0.0, "states_at_fermi_level_with_spin_orbit_per_eV_per_atom": 0.21, "dimensions_of_bonding": 3, "is_polar": false, "nearest_neighbours_Å": {"Hf–Pd": 2.78, "Pd–Au": 2.82}, "neighbours": {"Hf": "8 Pd at 2.78 Å and 4 Au at 2.87 Å [cuboctahedron]", "Pd": "2 Hf at 2.78 Å, 4 Pd (2 at 2.81 and 2 at 2.93 Å) and 6 Au (4 at 2.82 and 2 at 2.96 Å) [cuboctahedron]", "Au": "6 Pd (4 at 2.82 and 2 at 2.96 Å), 5 Au (4 at 2.87 and 1 at 2.98 Å) and 1 Hf at 2.87 Å [cuboctahedron]"}, "shortest_distances_of_other_pairs_Å": {"Hf–Hf": 3.9}, "lowest_mixture_of_other_formulas": [{"formula": "HfPd4Au3", "space_group": "P4/mmm", "share_of_atoms": 0.889, "formation_energy_eV_per_atom": -0.512, "structure_is_by_analogy": true}, {"formula": "Au", "share_of_atoms": 0.111}], "energy_above_that_mixture_meV_per_atom": -4}, "notes_on_the_results": {"notes": ["No lower state came from starting with parallel spins.", "Its electrons could fill whole bands, but these overlap the next by at least 1.68 eV."]}, "run_times": {"relaxation_and_ground_state": ["The learned potential PET-MAD, first guess at the structure, which DFT may not use (9 atoms): 13 s on 4 vCPUs (Intel Xeon).", "r²SCAN single point, 5 runs (9 atoms): from 9 s (81 k-points, spin-polarised) to 18 s (648 k-points) on 4 vCPUs (AMD EPYC), summing to 60 s.", "r²SCAN relaxation (9 atoms, 320 k-points, 5 steps): 8 s on 16 vCPUs (AMD EPYC).", "r²SCAN single point with band energies (9 atoms, 320 k-points, bands at 150 k-points): 10 s on 16 vCPUs (AMD EPYC).", "r²SCAN single point with density of states (9 atoms, 192 k-points, 1,536-point k-mesh for the density of states): 22 s on 4 vCPUs (AMD EPYC).", "r²SCAN+SOC single point with density of states (9 atoms, 192 k-points, 1,536-point k-mesh for the density of states): 25 s on 16 vCPUs (AMD EPYC).", "Together these used 18 vCPU-minutes."]}}